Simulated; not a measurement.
{"formula": "Ba4RhAuZn2", "space_group": "P-6m2", "property": "plasma frequency and Fermi velocity", "method": {"name": "r²SCAN+rVV10", "program": "The DFT code and BoltzTraP2 26.3.1", "known_error": "In our tests on 28 metals, its plasma frequencies missed the measured ones by 13% in the median and were mostly too high, most of all in the magnets Fe and FeSn, at 1.7 and 2.6 times the measured."}, "notes": ["BoltzTraP2 interpolated the bands from 425 irreducible k-points. The sums over the Fermi surface are at 300 K, without spin–orbit coupling. The plasma frequency is Drude's, unscreened. All electrons are taken to have one mean free path λ, which isn't calculated. Correlations that make electrons heavier are left out."], "structure": {"cell": {"a": 4.529, "c": 16.898}, "sites": [["Ba", "2g", 0, 0, 0.3726], ["Ba", "2h", "1/3", "2/3", 0.1212], ["Rh", "1e", "2/3", "1/3", 0], ["Au", "1f", "2/3", "1/3", 0.5], ["Zn", "1a", 0, 0, 0], ["Zn", "1d", "1/3", "2/3", 0.5]], "relaxed_in": "r²SCAN+rVV10", "starting_structure": "a calculated one from the Open Quantum Materials Database"}, "values": {"plasma_frequency_eV": 2.07, "rms_fermi_velocity_1e5_m_per_s": 3.51, "resistivity_times_mean_free_path_1e-16_ohm_m2": 45.0, "lowest_plasma_frequency_eV": 2.06, "highest_plasma_frequency_eV": 2.08, "resistivity_times_mean_free_path_along_best_axis_1e-16_ohm_m2": 44.8, "resistivity_times_mean_free_path_along_worst_axis_1e-16_ohm_m2": 45.0}, "ground_state": {"method": "r²SCAN+rVV10", "program": "dft", "energy_above_hull_meV_per_atom": 18, "magnetic_order": "none"}, "notes_on_the_results": {"notes": ["The plasma frequency is 2.08 eV in the ab plane and 2.06 along c, with a root mean square of 2.07. On their own k-mesh, these sums have 0.50 states per eV and atom at the Fermi level.", "The resistivity times λ is 45.0 × 10⁻¹⁶ Ω m² in the ab plane and 44.8 along c, with a harmonic mean of 45.0."]}, "run_times": {"this_property": ["r²SCAN+rVV10 single point with band energies (8 atoms, 243 k-points, bands at 28 k-points): 33 s on 4 vCPUs (AMD EPYC).", "r²SCAN+rVV10 single point with band energies, 6 runs (8 atoms, 243 k-points): from 19 s (bands at 81 k-points) to 34 s (bands at 425 k-points) on 16 vCPUs (AMD EPYC), summing to 2.5 min.", "BoltzTraP2, band interpolation and Boltzmann transport, 4 runs (8 atoms, 5 bands): from 2 s (28 irreducible k-points) to 4 s (425 irreducible k-points) on 4 vCPUs (Intel Xeon), summing to 12 s.", "Together these used 44 vCPU-minutes."]}}